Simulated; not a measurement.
{"formula": "InTaO4", "space_group": "P2/c", "property": "point defect", "of": {"defect": "W on Ta's site"}, "method": {"name": "r²SCAN supercell at one k-point, searched from several starting structures in PBEsol, relaxed in VASP, given its energies by single points in our DFT code, corrected for its size, and set against HSE06's band edges", "program": "VASP 6.6.1 for the supercells' structures, with our DFT code for their energies, our DFT code for the band edges and the permittivity, and pydefect 0.10.1 for the correction", "known_error": "Twenty donors' levels were 0.15 eV from measured ones on average, but the seven deeper than 0.1 eV were 0.4 off and the worst 1.4; formation energies were 0.5 eV off for Schottky and Frenkel pairs, nearly all in halides, and a like calculation of neutral oxygen vacancies was 0.8 eV off. All those tests but the oxygen vacancies' had VASP's energies for the supercells, and not our DFT code's. The cells weren't relaxed again in our DFT code, which would usually change the energies only slightly. A capture's relaxation and emission peak are more sensitive to that."}, "notes": ["Charges from +1 to −3 were calculated, in a supercell of 96 atoms whose images lie 11.3 Å apart. There, at one mean-value k-point, away from Γ, VASP relaxed 19 defect structures with PBEsol, and then, with r²SCAN, the best at each charge that the defect held. A relaxation stops, often at its first step in the second functional, once it is predicted to gain under 4 meV more in the first or 8 meV in the second, and that gain is counted. One that runs out of steps may have up to 50 meV left. The size correction (after Kumagai and Oba) uses a static permittivity of 15 to 21 by axis.", "The remaining notes are on the crystal's structure and ground state.", "In a wide-gap oxide of Ti, V, Nb, Ta, Mo or W, the gap in r²SCAN is typically 0 to 15% below the measured edge of absorption, by our tests."], "caution": "Some of these results are doubtful; see the notes after them.", "values": {"host_band_gap_eV": 5.3, "stable_charges": [1, 0, -1, -2], "transition_levels": [{"charges": "+1/0", "above_valence_band_eV": 4.16, "below_conduction_band_eV": 1.14}, {"charges": "0/-1", "above_valence_band_eV": 4.66, "below_conduction_band_eV": 0.64}, {"charges": "-1/-2", "above_valence_band_eV": 5.23, "below_conduction_band_eV": 0.07}], "formation_energy_with_fermi_level_at_valence_band_top_eV": {"+1": -3.6, "0": 0.55, "-1": 5.22, "-2": 10.45, "-3": 16.02}, "formation_energy_with_fermi_level_in_mid_gap_eV": -0.95, "growth_for_these_energies": {"favours_the_defect": "most", "chemical_potentials_from_elements_at_0_K_eV": {"W": -0.22, "Ta": -3.5}, "in_equilibrium_with": ["solid In₂O₃ from the Materials Project", "solid InO from Alexandria", "solid W₁₈O₄₉ from the Materials Project"]}, "unpaired_electrons": {"+1": 0, "0": 1, "-1": 2, "-2": 1}, "capture_of_a_carrier": {"charge_before": 0, "captures": "hole", "zero_phonon_line_eV": 4.16, "relaxation_energy_eV": 0.85, "mean_phonon_energy_meV": 86, "huang_rhys_factor": 9.9, "classical_barrier_to_nonradiative_capture_eV": 3.21, "emission_peak_if_radiative_eV": 3.3, "emission_width_at_300_K_eV": 0.66}}, "structure": {"cell": {"a": 4.842, "b": 5.799, "c": 5.168, "beta": 91.31}, "sites": [["In", "2e", 0, 0.1771, 0.25], ["Ta", "2f", 0.5, 0.6732, 0.25], ["O", "4g", 0.2404, 0.1202, 0.5993], ["O", "4g", 0.2856, 0.397, 0.0633]], "relaxed_in": "r²SCAN", "starting_structure": "a measured one from the Crystallography Open Database"}, "ground_state": {"method": "r²SCAN", "program": "our DFT code", "energy_above_hull_meV_per_atom": 0, "magnetic_order": "none"}, "notes_on_the_results": {"notes": ["Aligned by the mean electrostatic potential, HSE06's valence-band top lies 0.74 eV below r²SCAN's, and its conduction-band bottom 0.31 eV above r²SCAN's, whose gap is 4.25 eV with the supercell's settings. These values leave out spin–orbit coupling, which hardly changes the ground state's gap. Unless it is said below, a deep level stays put while those edges move, so its depth changes by that edge's shift.", "The formation energies and levels are from single points in our DFT code with r²SCAN, at the same k-point, on the structures that VASP relaxed: the perfect cell's and the defect's at charges of +1, 0, −1, −2 and −3. The elements' energies are our DFT code's too, as the chemical potentials are. The structures, the spins, the orbitals that decide which states count and the relaxation that follows a capture are VASP's. So are r²SCAN's own gap and band edges above, and the energy by which the perfect crystal traps a carrier, which therefore compares only roughly with the energies here.", "At a charge of +1, it has 6 O at 1.82 to 2.07 Å, where Ta had 6 O at 1.89 to 2.13 Å. At a charge of 0, with one unpaired electron and 83% of the atoms' spin on one W, it has 6 O at 1.89 to 2.11 Å, where Ta had 6 O at 1.89 to 2.13 Å. At a charge of −1, with two unpaired electrons and 80% of the atoms' spin on one W, it has 6 O at 1.93 to 2.12 Å, where Ta had 6 O at 1.89 to 2.13 Å. At a charge of −2, with one unpaired electron and 74% of the atoms' spin on one W, it has 6 O at 1.91 to 2.13 Å, where Ta had 6 O at 1.89 to 2.13 Å, and lies 0.3 Å off the site.", "At a charge of 0 the defect can capture a hole from the valence-band top, which frees 4.16 eV. The atoms then move, by 1.5 amu^½ Å in mass-weighted distance, and give 0.85 eV to phonons, so the emission peaks at 3.30 eV. Of that relaxation, 0.32 eV is the correction for the cell's size, mostly for the ions' polarisation beyond it. The motion and its forces are only those within the cell. By the forces that set off that motion, the phonons' mean energy is 86 meV, and so the Huang–Rhys factor is 9.9. That makes the band 0.64 eV wide at half its height in the cold, and 0.66 eV at 300 K. The two states' parabolas cross 3.2 eV up, which is the classical barrier to capture without light. Any error in HSE06's gap passes into these energies. Stiff modes rule the phonons' mean energy, so the Huang–Rhys factor is a lower bound. The hole is taken from its band's edge, though by this method it first traps itself in this crystal, by 0.60 eV, which would lower the zero-phonon line by as much. In our tests in GaN, this method's emission peaks were 0.15 to 0.9 eV too low.", "Where W has a partly filled d or f shell, its levels are less sure, since r²SCAN misplaces such a shell. That near the conduction-band bottom, and at so high a charge, (−1/−2) may not lie in the gap at all, given the error of the correction for the cell's size.", "O₂ is taken as no richer than at 1000 K and 1 bar, and all else is at 0 K. With the Fermi level less than 3.60 eV above the valence-band top, or less than 0.08 eV below the conduction-band bottom, its energy is below zero, so it would form until it had pushed the Fermi level back.", "At a charge of −3, where it isn't stable, the last carriers may be the band's own, which only so small a cell holds near the defect. The level (−1/−2) lies inside r²SCAN's own conduction band, and would leave the gap if it moved with that edge to HSE06's. Each charge's spin was chosen in PBEsol, at a k-point that splits degenerate levels, so a higher one may be the true one. Only the nearest neighbours are listed, so longer bonds may be left out. In such a compound of Ta, HSE06's gap may be too wide as well as too narrow, and the levels' depths err with it. The edges' error also passes into the formation energies of charged states, and of those with a shallow or localised carrier."]}, "run_times": {"this_property": ["Our DFT code, r²SCAN single point, 7 runs: from 6 s (12 atoms, 72 k-points) to 2.2 min (96 atoms, 1 k-point, spin-polarised) on 4 vCPUs, summing to 8.1 min.", "Our DFT code, HSE06 single point with band energies (12 atoms, 36 k-points, bands at 8 k-points): 49 s on 16 vCPUs (AMD EPYC).", "Our DFT code, r²SCAN single point with band energies (12 atoms, 128 k-points, bands at 4 k-points): 11 s on 4 vCPUs (AMD EPYC).", "Our DFT code, r²SCAN DFPT Γ-point phonons, permittivity and Born charges with their ground state (12 atoms, 72 k-points, further k-points of its own for the field's response): 18 s on 16 vCPUs (AMD EPYC).", "pydefect, finite-size charge corrections, 23 runs: 2 to 3 s each on 4 vCPUs (AMD EPYC), summing to 55 s.", "Its runs, timed or not, include those on the perfect crystal, and any on an element, but not those behind its hull of competing phases."]}}